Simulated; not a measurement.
{"series": "Core levels of the products of the adsorption of AlMe3 on α-cristobalite SiO₂(101)", "what_changes": "how the surface is ended", "about": "These values are gathered from the members' own records, and the series may have further members that aren't given here. A pair of members is compared in the methods that have both. The methods disagree on it if two put it in opposite orders, each by more than any stated margin, and it's otherwise too close to tell if one is within that margin. Signs are counted likewise. A percentage is null where the mean size is within the margin. Agreement between methods doesn't show that they're right.", "quantities": [{"quantity": "Al 2p3/2 binding energy from the clean face's vacuum level, in eV", "methods_and_checks": ["Plane-wave PAW DFT in VASP 6.6.1, as the difference of total energies with and without a core hole, corrected on a surface for the hole's periodic images. Each functional takes the same structure, which r²SCAN+rVV10 in our DFT code relaxed, mostly from a learned potential's proposal. Each element's binding energies are tied to one measured line, so the functionals' agreement on their size shows little, and it's their changes between members that test them. The runs have a frozen core, and on our test molecules r²SCAN's 2p shifts of Al, Si, P and S were on average 6 to 7% larger than all-electron PySCF's, by up to 0.6 eV, and some metals' were off by as large a share or more. A small shift whose initial- and final-state parts nearly cancel can be off by a larger one. A member with unlike atoms of an element gives the sort that its note names. Unless the quantity names an element, that atom can be of another element from one member to the next, as the one that binds comes first. Outside metals each face has its own zero, its vacuum level, so a change of binding energy between faces includes that of their potentials, and spectra wouldn't show it as it stands. Members can differ in their site and coverage, and their own records have the known errors."], "members": [{"member": "α-cristobalite SiO₂(101) with 4.9 Cl per nm²", "note": "2p3/2 of Al in C2H6Al, bonded to 2 C, and to Cl of the surface; its sort is unchecked against measurements", "r²SCAN": 79.37, "HSE06": 79.34, "PBEsol": 79.21}, {"member": "α-cristobalite SiO₂(101) with 4.9 OCH₃ per nm²", "note": "2p3/2 of Al in C2H6Al, bonded to 2 C, and to 2 O of the surface; its sort is unchecked against measurements", "r²SCAN": 77.81, "HSE06": 77.76, "PBEsol": 77.71}], "agreement": {"margin": 0.1, "all methods": {"on_each_member's_sign": {"agree": 2, "disagree": 0}, "on_each_pair's_order": {"agree": 1, "disagree": 0}}, "HSE06 against r²SCAN": {"on_each_member's_sign": {"agree": 2, "disagree": 0}, "on_each_pair's_order": {"agree": 1, "disagree": 0}, "mean_difference": -0.04, "mean_absolute_difference_as_percent_of_the_mean_size": 0.1, "mean_absolute_difference_in_changes_between_members_as_percent_of_their_mean_size": 1.3}, "PBEsol against r²SCAN": {"on_each_member's_sign": {"agree": 2, "disagree": 0}, "on_each_pair's_order": {"agree": 1, "disagree": 0}, "mean_difference": -0.13, "mean_absolute_difference_as_percent_of_the_mean_size": 0.2, "mean_absolute_difference_in_changes_between_members_as_percent_of_their_mean_size": 3.8}}}, {"quantity": "shift from free AlMe3's Al bonded to 3 C, in eV", "methods_and_checks": ["Plane-wave PAW DFT in VASP 6.6.1, as the difference of total energies with and without a core hole, corrected on a surface for the hole's periodic images. Each functional takes the same structure, which r²SCAN+rVV10 in our DFT code relaxed, mostly from a learned potential's proposal. Each element's binding energies are tied to one measured line, so the functionals' agreement on their size shows little, and it's their changes between members that test them. The runs have a frozen core, and on our test molecules r²SCAN's 2p shifts of Al, Si, P and S were on average 6 to 7% larger than all-electron PySCF's, by up to 0.6 eV, and some metals' were off by as large a share or more. A small shift whose initial- and final-state parts nearly cancel can be off by a larger one. A member with unlike atoms of an element gives the sort that its note names. Unless the quantity names an element, that atom can be of another element from one member to the next, as the one that binds comes first. Outside metals each face has its own zero, its vacuum level, so a change of binding energy between faces includes that of their potentials, and spectra wouldn't show it as it stands. Members can differ in their site and coverage, and their own records have the known errors."], "members": [{"member": "α-cristobalite SiO₂(101) with 4.9 Cl per nm²", "note": "2p3/2 of Al in C2H6Al, bonded to 2 C, and to Cl of the surface; counted from free AlMe3's Al bonded to 3 C; its sort is unchecked against measurements", "r²SCAN": 0.03, "HSE06": 0.04, "PBEsol": -0.11}, {"member": "α-cristobalite SiO₂(101) with 4.9 OCH₃ per nm²", "note": "2p3/2 of Al in C2H6Al, bonded to 2 C, and to 2 O of the surface; counted from free AlMe3's Al bonded to 3 C; its sort is unchecked against measurements", "r²SCAN": -1.53, "HSE06": -1.55, "PBEsol": -1.61}], "agreement": {"margin": 0.1, "all methods": {"on_each_member's_sign": {"agree": 1, "disagree": 0, "too_close_to_tell": 1}, "on_each_pair's_order": {"agree": 1, "disagree": 0}}, "HSE06 against r²SCAN": {"on_each_member's_sign": {"agree": 1, "disagree": 0, "too_close_to_tell": 1}, "on_each_pair's_order": {"agree": 1, "disagree": 0}, "mean_difference": -0.005, "mean_absolute_difference_as_percent_of_the_mean_size": 1.9, "mean_absolute_difference_in_changes_between_members_as_percent_of_their_mean_size": 1.9}, "PBEsol against r²SCAN": {"on_each_member's_sign": {"agree": 1, "disagree": 0, "too_close_to_tell": 1}, "on_each_pair's_order": {"agree": 1, "disagree": 0}, "mean_difference": -0.11, "mean_absolute_difference_as_percent_of_the_mean_size": 14.1, "mean_absolute_difference_in_changes_between_members_as_percent_of_their_mean_size": 3.8}}}, {"quantity": "C 1s binding energy from the clean face's vacuum level, in eV", "methods_and_checks": ["Plane-wave PAW DFT in VASP 6.6.1, as the difference of total energies with and without a core hole, corrected on a surface for the hole's periodic images. Each functional takes the same structure, which r²SCAN+rVV10 in our DFT code relaxed, mostly from a learned potential's proposal. Each element's binding energies are tied to one measured line, so the functionals' agreement on their size shows little, and it's their changes between members that test them. The runs have a frozen core, and on our test molecules r²SCAN's 2p shifts of Al, Si, P and S were on average 6 to 7% larger than all-electron PySCF's, by up to 0.6 eV, and some metals' were off by as large a share or more. A small shift whose initial- and final-state parts nearly cancel can be off by a larger one. A member with unlike atoms of an element gives the sort that its note names. Unless the quantity names an element, that atom can be of another element from one member to the next, as the one that binds comes first. Outside metals each face has its own zero, its vacuum level, so a change of binding energy between faces includes that of their potentials, and spectra wouldn't show it as it stands. Members can differ in their site and coverage, and their own records have the known errors."], "members": [{"member": "α-cristobalite SiO₂(101) with 4.9 Cl per nm²", "note": "1s of C in CH3, bonded to 3 H, and to Si of the surface; its sort is unchecked against measurements", "r²SCAN": 289.68, "HSE06": 289.71, "PBEsol": 289.68}, {"member": "α-cristobalite SiO₂(101) with 4.9 OCH₃ per nm²", "note": "1s of C in CH3, bonded to 3 H, and to C of the surface; its sort is unchecked against measurements", "r²SCAN": 289.15, "HSE06": 289.15, "PBEsol": 289.13}], "agreement": {"margin": 0.1, "all methods": {"on_each_member's_sign": {"agree": 2, "disagree": 0}, "on_each_pair's_order": {"agree": 1, "disagree": 0}}, "HSE06 against r²SCAN": {"on_each_member's_sign": {"agree": 2, "disagree": 0}, "on_each_pair's_order": {"agree": 1, "disagree": 0}, "mean_difference": 0.015, "mean_absolute_difference_as_percent_of_the_mean_size": 0.0, "mean_absolute_difference_in_changes_between_members_as_percent_of_their_mean_size": 5.7}, "PBEsol against r²SCAN": {"on_each_member's_sign": {"agree": 2, "disagree": 0}, "on_each_pair's_order": {"agree": 1, "disagree": 0}, "mean_difference": -0.01, "mean_absolute_difference_as_percent_of_the_mean_size": 0.0, "mean_absolute_difference_in_changes_between_members_as_percent_of_their_mean_size": 3.8}}}, {"quantity": "shift from free AlMe3's C bonded to 3 H and Al, in eV", "methods_and_checks": ["Plane-wave PAW DFT in VASP 6.6.1, as the difference of total energies with and without a core hole, corrected on a surface for the hole's periodic images. Each functional takes the same structure, which r²SCAN+rVV10 in our DFT code relaxed, mostly from a learned potential's proposal. Each element's binding energies are tied to one measured line, so the functionals' agreement on their size shows little, and it's their changes between members that test them. The runs have a frozen core, and on our test molecules r²SCAN's 2p shifts of Al, Si, P and S were on average 6 to 7% larger than all-electron PySCF's, by up to 0.6 eV, and some metals' were off by as large a share or more. A small shift whose initial- and final-state parts nearly cancel can be off by a larger one. A member with unlike atoms of an element gives the sort that its note names. Unless the quantity names an element, that atom can be of another element from one member to the next, as the one that binds comes first. Outside metals each face has its own zero, its vacuum level, so a change of binding energy between faces includes that of their potentials, and spectra wouldn't show it as it stands. Members can differ in their site and coverage, and their own records have the known errors."], "members": [{"member": "α-cristobalite SiO₂(101) with 4.9 Cl per nm²", "note": "1s of C in CH3, bonded to 3 H, and to Si of the surface; counted from free AlMe3's C bonded to 3 H and Al; its sort is unchecked against measurements", "r²SCAN": 0.22, "HSE06": 0.23, "PBEsol": 0.13}, {"member": "α-cristobalite SiO₂(101) with 4.9 OCH₃ per nm²", "note": "1s of C in CH3, bonded to 3 H, and to C of the surface; counted from free AlMe3's C bonded to 3 H and Al; its sort is unchecked against measurements", "r²SCAN": -0.31, "HSE06": -0.33, "PBEsol": -0.41}], "agreement": {"margin": 0.1, "all methods": {"on_each_member's_sign": {"agree": 2, "disagree": 0}, "on_each_pair's_order": {"agree": 1, "disagree": 0}}, "HSE06 against r²SCAN": {"on_each_member's_sign": {"agree": 2, "disagree": 0}, "on_each_pair's_order": {"agree": 1, "disagree": 0}, "mean_difference": -0.005, "mean_absolute_difference_as_percent_of_the_mean_size": 5.7, "mean_absolute_difference_in_changes_between_members_as_percent_of_their_mean_size": 5.7}, "PBEsol against r²SCAN": {"on_each_member's_sign": {"agree": 2, "disagree": 0}, "on_each_pair's_order": {"agree": 1, "disagree": 0}, "mean_difference": -0.095, "mean_absolute_difference_as_percent_of_the_mean_size": 35.8, "mean_absolute_difference_in_changes_between_members_as_percent_of_their_mean_size": 1.9}}}, {"quantity": "shift from the substrate's own line, of a surface atom that the species has changed, in eV", "methods_and_checks": ["Plane-wave PAW DFT in VASP 6.6.1, as the difference of total energies with and without a core hole, corrected on a surface for the hole's periodic images. Each functional takes the same structure, which r²SCAN+rVV10 in our DFT code relaxed, mostly from a learned potential's proposal. Each element's binding energies are tied to one measured line, so the functionals' agreement on their size shows little, and it's their changes between members that test them. The runs have a frozen core, and on our test molecules r²SCAN's 2p shifts of Al, Si, P and S were on average 6 to 7% larger than all-electron PySCF's, by up to 0.6 eV, and some metals' were off by as large a share or more. A small shift whose initial- and final-state parts nearly cancel can be off by a larger one. A member with unlike atoms of an element gives the sort that its note names. Unless the quantity names an element, that atom can be of another element from one member to the next, as the one that binds comes first. Outside metals each face has its own zero, its vacuum level, so a change of binding energy between faces includes that of their potentials, and spectra wouldn't show it as it stands. Members can differ in their site and coverage, and their own records have the known errors."], "members": [{"member": "α-cristobalite SiO₂(101) with 4.9 Cl per nm²", "note": "2p3/2 of surface Si bonded to 3 O, and to C of the species; its sort is unchecked against measurements", "r²SCAN": -0.87, "HSE06": -0.87, "PBEsol": -0.81}, {"member": "α-cristobalite SiO₂(101) with 4.9 OCH₃ per nm²", "note": "1s of surface O bonded to Si, and to Al of the species; its sort is unchecked against measurements", "r²SCAN": -1.38, "HSE06": -1.4, "PBEsol": -1.34}], "agreement": {"margin": 0.1, "all methods": {"on_each_member's_sign": {"agree": 2, "disagree": 0}, "on_each_pair's_order": {"agree": 1, "disagree": 0}}, "HSE06 against r²SCAN": {"on_each_member's_sign": {"agree": 2, "disagree": 0}, "on_each_pair's_order": {"agree": 1, "disagree": 0}, "mean_difference": -0.01, "mean_absolute_difference_as_percent_of_the_mean_size": 0.9, "mean_absolute_difference_in_changes_between_members_as_percent_of_their_mean_size": 3.9}, "PBEsol against r²SCAN": {"on_each_member's_sign": {"agree": 2, "disagree": 0}, "on_each_pair's_order": {"agree": 1, "disagree": 0}, "mean_difference": 0.05, "mean_absolute_difference_as_percent_of_the_mean_size": 4.4, "mean_absolute_difference_in_changes_between_members_as_percent_of_their_mean_size": 3.9}}}]}